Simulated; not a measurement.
{"formula": "Rb2PtAs2", "space_group": "Cmcm", "property": "refractive index and optical absorption", "method": {"name": "r²SCAN+rVV10 by independent particles, moved to HSE06's gap, without excitons, local fields, phonons or spin–orbit coupling", "program": "dft", "known_error": "In our tests on 54 crystals with direct gaps over 1.2 eV, it missed the refractive index measured below the gap by 3% on average, while Abbe numbers were about a quarter too high, and absorption near the edge was often only half the measured."}, "notes": ["The onsets share the error of HSE06's gap. In our tests on nine compounds of Pd, Pt or Ir without moments, none an oxide, fluoride or chloride, HSE06 missed the measured gap by 0.3 eV on average, either way.", "Coordinates of k are in the reciprocal axes of the conventional cell."], "caution": "Some of these results are doubtful; see the notes after them.", "values": {"refractive_index_at_long_wavelengths": 2.83, "electronic_permittivity": 8.03, "refractive_index_at_589_nm": 3.84, "refractive_index_at_589_nm_by_polarisation": {"along a": 3.48, "along b": 3.66, "along c": 4.38}, "birefringence_at_long_wavelengths": 0.303, "birefringence_at_589_nm": 0.899, "abbe_number": null, "onset_of_direct_absorption_at_1_per_μm_eV": 1.89, "onset_above_band_gap_eV": 0.72, "onset_of_direct_absorption_at_10_per_μm_eV": 2.01, "direct_absorption_at_589_nm_per_μm": 13, "efficiency_of_an_ideal_solar_cell_0.5_μm_thick_by_direct_absorption_percent": 17.2}, "structure": {"cell": {"a": 6.592, "b": 14.595, "c": 6.214}, "sites": [["Rb", "4c", 0, 0.2048, 0.25], ["Rb", "4c", 0, 0.5848, 0.25], ["Pt", "4a", 0, 0, 0], ["As", "8g", 0.1837, 0.8937, 0.25]], "relaxed_in": "r²SCAN+rVV10", "starting_structure": "a calculated one from the Materials Project"}, "ground_state": {"method": "r²SCAN+rVV10", "program": "dft", "energy_above_hull_meV_per_atom": 0, "magnetic_order": "none"}, "notes_on_the_results": {"notes": ["Every transition is moved up by 0.60 eV, which makes the least direct gap 1.20 eV, as in HSE06. The band gap in HSE06 is 1.18 eV, and without phonons nothing is absorbed between the two.", "The transition across r²SCAN+rVV10's least direct gap, at a point near k = (0.49, 0, 0), is forbidden or nearly so: its Kane energy 2|p|²/m is under 0.01 eV. The first transition at that point whose mean Kane energy is 1 eV or more lies 0.78 eV higher.", "Direct absorption that is under 1 per μm, but can still matter in a thick piece, begins at the least direct gap of 1.20 eV.", "Some polarisation reaches 1 per μm at 1.75 eV, and at 2.00 eV all of them do, a spread of 0.25 eV. By axis, it is first reached at 1.75 eV along a, 2.00 eV along b and 1.89 eV along c.", "Up to 8 eV, the mean ε₂, smoothed, has peaks of 13 at 2.6 eV and 6.0 at 4.8 eV.", "Light of 589 nm lies above the direct gap, so the index there is the real part of a complex one, which we haven't tested and which can change fast with the wavelength. The mean index doesn't rise from 656 nm to 486, where it is 3.68 and 3.56, so it has no Abbe number.", "Sunlight (AM1.5G) offers 41.2 mA/cm² above the band gap of 1.18 eV, of which a film 500 nm thick on a mirror, with no reflection at its front, absorbs 21.6. With only the radiative loss of a perfect absorber with that gap, a film's efficiency would be 17.2%. That is as uncertain as the absorption near the edge.", "The shift exceeds the gap that it corrects, so the strength of the absorption near the edge is uncertain. If p, d or f levels of Pt form a band edge, spin–orbit coupling mixes them, which can brighten a weak or forbidden transition, though not one that parity forbids, and can shrink the spread between polarisations.", "The remaining notes are on the crystal's structure and ground state.", "An estimate puts this formula's other structure higher. It rests on a stored DFT result in the DFT code's r²SCAN, shifted by a fit to the scale of the DFT code's r²SCAN+rVV10. Only the shift depends on a structure that a learned potential relaxed.", "At its size, the gap in r²SCAN+rVV10 is typically 20 to 40% too narrow, by our tests, and can be under half the real one."]}, "run_times": {"this_property": ["HSE06 single point with band energies (10 atoms, 48 k-points, bands at 2 k-points): 34 s on 16 vCPUs (AMD EPYC).", "r²SCAN+rVV10 single point with independent-particle optics, 2 runs (10 atoms, 120 k-points): 26 s (1 k-point for the optics, 27 empty bands) and 8.2 min (63 empty bands) on 4 vCPUs (AMD EPYC).", "Together these used 44 vCPU-minutes."]}}